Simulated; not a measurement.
{"material": "amorphous SiO₂/largely crystalline HfO₂ with an oxide layer of 50% Ce and 50% In", "family": "dipole layers between amorphous silica and largely crystalline hafnia", "design": {"dopant": "Ce", "codopant": "In", "share": 50}, "added_cations_1e14_per_cm2": {"Ce": 3.63, "In": 3.63}, "method": "Learned potentials made this structure. NEP89 quenched the two films, and PET-MAD relaxed them, and then, with every mass set to 25 u, melted the middle of the stack at 5000 K, held it at 3200 K for 4.5 ps, cooled it to 1400 K in 9 ps and then to 100 K, and relaxed it. r²SCAN at 500 eV (PAW, Γ point, dipole correction) then relaxed it for up to 12 steps, towards 0.12 eV/Å. Atoms tagged 0 stayed where the potentials put them, and those tagged 2 moved as one body. The undoped stacks' and crystalline oxides' values were calculated beforehand in the DFT code, with the same PAW files. A threshold shift is the vacuum step of a blank, which is the same stack with a layer of HfO₂, less this stack's.", "check_against_measurements": "This method missed its check: for six elements, differences between mean shifts were 0.32 V off, where 0.25 was allowed and predicting no change gives 0.44. That supports a large change's direction, and not its size. The other quantities are unchecked. No measured shift was compared for Ce. No measured shift was compared for In.", "limits": "There is no silicon channel, gate metal or fixed charge, and the layer was put at the interface by hand. The potentials have no explicit long-range electrostatics. PET-MAD's energies favour large dipoles more than r²SCAN's do, so it probably exaggerates differences between layers. The slab's free faces can set its gap. The melt's height is fixed by an assumed volume for each oxide, which the added thickness mostly repeats.", "note": "This is one small glass. Its step scatters from glass to glass by 0.6 to 1.2 V, depending on the layer, so only the mean of many is a prediction. A state's shares are as the DFT code divides it among the atoms, and another division would give other shares.", "zero_of_the_shifts": "The blank only adds HfO₂ to HfO₂, which should shift nothing, yet its vacuum step lies 0.26 ± 0.05 V from that of the stack with no layer, for an unknown cause. So the zero of these shifts is unsure by about that much, and those from the blank were mostly more negative than the measured ones.", "threshold_shift_of_all_cells_V": {"mean": -0.339, "standard_error": 0.061, "cells": 121, "mean_from_the_stack_with_no_layer": -0.083}, "r2SCAN": {"vacuum_step_hafnia_less_silica_eV": -1.872, "slab_gap_eV": 1.633, "highest_filled_state_shares": {"Si": 0.0, "O": 0.93, "Hf": 0.03, "Ce": 0.03, "In": 0.01}, "lowest_empty_state_shares": {"Si": 0.0, "O": 0.04, "Hf": 0.0, "Ce": 0.96, "In": 0.0}, "threshold_shift_V": 0.328, "largest_force_left_eV_per_angstrom": 0.088, "dopants": {"Ce": {"effective_coordination_number": 4.44, "oxygen_bond_angstrom": 2.198, "share_of_its_oxygens_on_Si": 0.2, "share_of_its_oxygens_on_Hf": 0.47}, "In": {"effective_coordination_number": 4.67, "oxygen_bond_angstrom": 2.104, "share_of_its_oxygens_on_Si": 0.22, "share_of_its_oxygens_on_Hf": 0.56}}, "Si_O_Si_bridges": 45, "oxygens_on_one_Si": 6, "O_O_bonds": 0}, "structure_from_the_learned_potentials": {"cell_angstrom": [10.5, 10.5, 29.0], "elements": "Si O Si Si Si O O O O Si O O Si O O O O O Si O O Si O O Si Si O Si O Si O O O O Si O O Si O Si O O O Si Si O Si Si Si O Si O O O Si O O O O O O O O Si O O O O O Si O O Hf O Hf O O O O O O Hf O O O Hf Hf O Hf O O Hf Hf Hf O O Hf O Hf O O Hf Hf Hf O Hf O O O Hf O O Hf Hf Hf O O O O O O Hf O O Hf O O O O O O O O O O Hf O O Hf Hf O O O O O O O Ce O In Ce O O Ce O In O O O O In Ce O O In O", "tags": "0000100111000100000111001101100111011011100001101100001110011011110010002212121222122121222221112111211221222211221221211221112222211111121111111111111111111111111111", "positions_angstrom": [[8.664, 9.329, 6.124], [10.185, 8.838, 6.063], [7.684, 6.596, 5.977], [7.259, 2.282, 8.402], [8.862, 8.374, 11.07], [2.057, 10.131, 6.045], [5.978, 1.662, 7.609], [2.735, 5.581, 11.247], [4.535, 7.49, 11.83], [2.818, 2.383, 8.973], [9.453, 3.037, 5.13], [3.985, 9.291, 7.52], [4.941, 5.082, 6.15], [10.232, 0.149, 9.417], [10.035, 4.465, 7.379], [1.264, 8.725, 8.108], [8.048, 9.364, 7.644], [1.68, 3.224, 8.176], [7.469, 8.053, 8.443], [3.578, 9.914, 12.412], [3.583, 7.308, 9.384], [1.978, 9.865, 12.202], [6.226, 5.941, 5.634], [8.746, 0.332, 5.513], [5.282, 4.381, 9.075], [4.0, 6.451, 10.714], [8.416, 2.32, 7.287], [9.053, 0.745, 10.423], [4.181, 3.212, 9.162], [5.539, 1.998, 6.063], [4.389, 0.881, 5.793], [0.456, 6.052, 12.33], [10.218, 8.126, 10.199], [7.771, 1.267, 9.555], [3.386, 0.126, 6.834], [2.382, 1.994, 10.466], [0.564, 4.976, 9.84], [2.026, 5.938, 5.997], [8.691, 9.961, 11.389], [4.85, 9.12, 11.77], [6.769, 3.71, 9.004], [6.88, 1.986, 5.14], [7.811, 8.13, 5.375], [4.512, 8.522, 8.821], [0.859, 4.606, 8.293], [9.485, 1.957, 11.358], [2.055, 2.244, 12.029], [1.22, 8.806, 6.487], [1.214, 5.04, 11.326], [5.165, 5.379, 10.335], [9.922, 4.499, 5.75], [8.8, 5.603, 5.354], [1.813, 5.718, 7.598], [5.887, 7.891, 8.302], [9.485, 6.173, 13.068], [1.078, 3.579, 12.051], [6.111, 9.547, 12.686], [4.932, 5.23, 7.753], [3.539, 5.602, 5.531], [1.809, 9.533, 10.609], [1.354, 0.849, 12.54], [0.9, 5.006, 5.234], [4.879, 9.448, 10.141], [0.646, 9.278, 9.521], [7.709, 7.955, 10.024], [8.8, 7.508, 12.429], [4.967, 3.49, 5.839], [1.839, 7.519, 5.744], [1.321, 8.78, 13.198], [8.409, 1.913, 5.716], [7.998, 6.759, 7.591], [3.024, 1.074, 8.078], [6.218, 5.193, 22.344], [7.33, 3.443, 22.054], [6.652, 3.209, 15.733], [10.051, 10.441, 21.856], [7.737, 4.832, 16.528], [7.66, 1.694, 23.868], [1.557, 5.375, 16.257], [4.852, 1.691, 23.82], [10.05, 3.436, 21.852], [3.554, 10.44, 23.443], [4.793, 3.423, 15.565], [2.082, 10.44, 22.051], [7.332, 10.445, 22.054], [9.864, 0.123, 19.755], [0.966, 1.69, 22.333], [5.691, 6.892, 18.098], [0.968, 8.69, 22.336], [2.41, 8.692, 23.866], [2.409, 1.693, 23.859], [8.806, 3.441, 23.441], [0.968, 5.189, 22.334], [9.892, 3.289, 19.655], [1.818, 1.69, 16.267], [6.219, 3.451, 18.256], [6.219, 8.695, 22.342], [5.858, 8.666, 20.195], [4.453, 10.408, 19.787], [8.599, 4.868, 12.889], [4.802, 10.443, 21.86], [4.471, 7.032, 19.755], [9.862, 6.726, 19.749], [8.805, 10.443, 23.443], [7.662, 5.192, 23.87], [2.092, 5.226, 18.38], [10.104, 1.692, 23.812], [4.852, 5.192, 23.819], [2.08, 6.94, 22.052], [6.216, 1.694, 22.343], [5.688, 10.463, 18.234], [5.988, 5.233, 20.187], [3.554, 6.94, 23.444], [3.552, 3.44, 23.443], [7.222, 1.488, 18.533], [10.049, 6.94, 21.852], [4.852, 8.69, 23.816], [0.312, 8.706, 20.062], [2.409, 5.19, 23.865], [1.85, 8.722, 16.373], [3.459, 1.72, 19.884], [8.808, 6.941, 23.444], [7.662, 8.697, 23.87], [3.083, 7.08, 18.159], [7.056, 5.418, 18.406], [3.217, 8.716, 20.021], [4.801, 6.941, 21.859], [10.104, 5.189, 23.809], [4.801, 3.441, 21.861], [2.081, 3.442, 22.048], [10.104, 8.686, 23.812], [4.589, 0.303, 15.102], [5.942, 1.686, 20.197], [6.95, 1.442, 16.494], [3.076, 10.373, 18.135], [1.764, 8.688, 18.418], [0.735, 5.157, 20.178], [7.33, 6.944, 22.06], [4.655, 3.447, 19.685], [2.092, 1.759, 18.331], [0.78, 1.705, 20.108], [8.247, 7.189, 18.675], [3.264, 2.56, 13.014], [9.005, 0.066, 15.056], [0.743, 3.593, 18.132], [8.746, 4.921, 19.468], [8.304, 10.18, 18.642], [1.702, 7.328, 14.733], [6.456, 8.945, 16.058], [10.198, 1.202, 16.238], [4.269, 9.133, 16.249], [9.092, 2.384, 17.802], [3.483, 5.214, 19.91], [10.057, 4.682, 16.226], [3.272, 3.48, 18.118], [3.417, 2.07, 14.958], [9.951, 2.999, 14.963], [7.22, 2.322, 14.002], [8.639, 1.749, 20.15], [3.712, 7.652, 14.85], [6.939, 8.702, 18.145], [7.026, 10.482, 14.494], [0.557, 6.849, 18.212], [0.525, 0.105, 18.088], [9.004, 2.883, 13.048], [9.95, 6.37, 14.639]]}, "structure_after_r2SCAN": {"cell_angstrom": [10.5, 10.5, 29.0], "elements": "Si O Si Si Si O O O O Si O O Si O O O O O Si O O Si O O Si Si O Si O Si O O O O Si O O Si O Si O O O Si Si O Si Si Si O Si O O O Si O O O O O O O O Si O O O O O Si O O Hf O Hf O O O O O O Hf O O O Hf Hf O Hf O O Hf Hf Hf O O Hf O Hf O O Hf Hf Hf O Hf O O O Hf O O Hf Hf Hf O O O O O O Hf O O Hf O O O O O O O O O O Hf O O Hf Hf O O O O O O O Ce O In Ce O O Ce O In O O O O In Ce O O In O", "tags": "0000100111000100000111001101100111011011100001101100001110011011110010002212121222122121222221112111211221222211221221211221112222211111121111111111111111111111111111", "positions_angstrom": [[8.664, 9.329, 6.124], [10.185, 8.838, 6.063], [7.684, 6.596, 5.977], [7.259, 2.282, 8.402], [8.906, 8.478, 11.056], [2.057, 10.131, 6.045], [5.978, 1.662, 7.609], [2.762, 5.576, 11.218], [4.514, 7.505, 11.78], [2.826, 2.392, 8.948], [9.453, 3.037, 5.13], [3.985, 9.291, 7.52], [4.941, 5.082, 6.15], [10.199, 0.126, 9.253], [10.035, 4.465, 7.379], [1.264, 8.725, 8.108], [8.048, 9.364, 7.644], [1.68, 3.224, 8.176], [7.469, 8.053, 8.443], [3.622, 9.938, 12.394], [3.578, 7.303, 9.359], [2.019, 9.956, 12.142], [6.226, 5.941, 5.634], [8.746, 0.332, 5.513], [5.293, 4.376, 9.067], [4.023, 6.446, 10.672], [8.416, 2.32, 7.287], [9.109, 0.794, 10.284], [4.186, 3.214, 9.174], [5.539, 1.998, 6.063], [4.389, 0.881, 5.793], [0.49, 6.153, 12.241], [10.278, 8.193, 10.238], [7.733, 1.254, 9.553], [3.386, 0.126, 6.834], [2.307, 2.023, 10.41], [0.544, 4.997, 9.829], [2.026, 5.938, 5.997], [8.773, 10.082, 11.373], [4.859, 9.124, 11.704], [6.782, 3.713, 9.002], [6.88, 1.986, 5.14], [7.811, 8.13, 5.375], [4.512, 8.522, 8.821], [0.859, 4.606, 8.293], [9.713, 2.062, 11.024], [2.111, 2.332, 11.966], [1.22, 8.806, 6.487], [1.232, 5.1, 11.281], [5.197, 5.385, 10.324], [9.922, 4.499, 5.75], [8.8, 5.603, 5.354], [1.813, 5.718, 7.598], [5.887, 7.891, 8.302], [9.582, 6.354, 13.079], [1.073, 3.653, 12.058], [6.184, 9.498, 12.508], [4.932, 5.23, 7.753], [3.539, 5.602, 5.531], [1.831, 9.711, 10.54], [1.472, 0.953, 12.584], [0.9, 5.006, 5.234], [4.851, 9.479, 10.101], [0.672, 9.327, 9.488], [7.755, 8.03, 10.021], [8.83, 7.641, 12.433], [4.967, 3.49, 5.839], [1.839, 7.519, 5.744], [1.337, 8.812, 13.028], [8.409, 1.913, 5.716], [7.998, 6.759, 7.591], [3.024, 1.074, 8.078], [6.49, 5.216, 21.828], [7.602, 3.466, 21.538], [7.026, 3.337, 15.173], [10.323, 10.464, 21.34], [8.06, 4.905, 16.068], [7.933, 1.717, 23.352], [1.88, 5.313, 15.773], [5.124, 1.714, 23.304], [10.322, 3.459, 21.336], [3.826, 10.464, 22.927], [5.19, 3.716, 15.062], [2.354, 10.463, 21.535], [7.604, 10.469, 21.539], [10.128, 0.143, 19.239], [1.239, 1.714, 21.817], [5.975, 6.936, 17.586], [1.24, 8.714, 21.82], [2.682, 8.715, 23.35], [2.681, 1.716, 23.343], [9.078, 3.464, 22.925], [1.24, 5.212, 21.818], [10.168, 3.3, 19.176], [2.134, 1.738, 15.837], [6.526, 3.491, 17.775], [6.491, 8.718, 21.826], [6.149, 8.705, 19.672], [4.764, 10.447, 19.274], [8.732, 5.0, 13.054], [5.074, 10.467, 21.344], [4.762, 7.066, 19.242], [10.164, 6.764, 19.218], [9.078, 10.466, 22.927], [7.935, 5.215, 23.354], [2.411, 5.228, 17.911], [10.376, 1.715, 23.297], [5.125, 5.215, 23.303], [2.352, 6.964, 21.536], [6.488, 1.717, 21.828], [5.984, 10.522, 17.704], [6.297, 5.263, 19.686], [3.827, 6.963, 22.928], [3.824, 3.464, 22.927], [7.512, 1.536, 18.007], [10.321, 6.963, 21.336], [5.124, 8.714, 23.3], [0.601, 8.724, 19.537], [2.681, 5.214, 23.349], [2.164, 8.803, 15.917], [3.747, 1.756, 19.411], [9.08, 6.964, 22.928], [7.934, 8.72, 23.354], [3.348, 7.076, 17.686], [7.332, 5.47, 17.918], [3.52, 8.744, 19.514], [5.073, 6.964, 21.344], [10.376, 5.212, 23.293], [5.073, 3.464, 21.345], [2.353, 3.466, 21.532], [10.376, 8.709, 23.296], [4.95, 0.6, 14.71], [6.225, 1.702, 19.683], [7.284, 1.574, 15.977], [3.376, 10.408, 17.665], [2.079, 8.719, 17.929], [1.033, 5.201, 19.681], [7.602, 6.968, 21.544], [4.962, 3.463, 19.177], [2.378, 1.777, 17.887], [1.054, 1.719, 19.613], [8.512, 7.248, 18.224], [3.403, 2.77, 12.757], [9.372, 0.076, 14.609], [1.056, 3.613, 17.683], [9.101, 4.954, 18.814], [8.589, 10.214, 18.109], [2.006, 7.279, 14.417], [6.742, 9.059, 15.542], [10.536, 1.223, 15.782], [4.541, 9.35, 15.659], [9.424, 2.397, 17.346], [3.799, 5.221, 19.414], [10.324, 4.715, 15.906], [3.594, 3.484, 17.603], [3.765, 2.343, 14.686], [10.187, 3.04, 14.639], [7.511, 2.362, 13.472], [8.907, 1.769, 19.66], [4.02, 7.67, 14.519], [7.22, 8.742, 17.586], [7.4, 10.579, 14.032], [0.831, 6.838, 17.658], [0.825, 0.13, 17.602], [9.324, 3.053, 12.7], [10.175, 6.611, 14.582]]}, "run_times": ["melt and quench of 2 cells with the learned potential PET-MAD, 64 runs (166 atoms): 2,064 to 6,425 s each on 4 vCPUs (AMD EPYC, Intel Xeon).", "r²SCAN relaxation, 127 runs (166 atoms): 439 to 4,465 s each on 16 vCPUs (AMD EPYC, Intel Xeon).", "HSE06 single point, 4 runs (166 atoms): 802 to 1,595 s each on 16 vCPUs (AMD EPYC, Intel Xeon).", "r²SCAN relaxation, with no result as it passed its time limit: 21,604 s on 16 vCPUs (AMD EPYC)."]}